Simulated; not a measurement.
{"step": "MoCp(CO)2(NO)* → MoCp(CO)2* + NO*", "covered_by": "NH*, 16 in the cell, or 9.1 a nm²", "abbreviations": {"Cp": "cyclopentadienyl, C5H5"}, "face": "Mo(110)", "about": "Part of a network of reactions for the thermal atomic layer deposition of Mo on itself. The slab was cut from the crystal at rev-vdW-DF2's lattice (a = 3.149 Å), and is 6.7 Å thick, with its lowest 50% of atoms held. In rev-vdW-DF2's tests of this slab with Cl, CO and an adatom, a finer k-mesh than the energies' moved an energy of adsorption by up to 0.03 eV (1.5%), a wider cell (where the site was the same) by 0.02 eV (0.8%), and more held layers by 0.02 eV (0.9%), where the percentages are of those energies' mean size. ", "method": "Plane-wave PAW DFT in our DFT code. rev-vdW-DF2 made the structures and vibrations, from starts that learned potentials proposed, and r²SCAN+rVV10, optB88-vdW and RPBE are single points on those structures. optB88-vdW is close kin to rev-vdW-DF2, so their agreement shows little. RPBE has no dispersion, so it binds large fragments too weakly, to the slab and to each other. A star marks what is adsorbed. Energies are electronic, with no zero-point energy unless they say so. PET-MAD ran with D3 dispersion. The slab is Mo100, with its lowest 50 atoms held, in a cell of 1.75 nm² by 25 Å, with a dipole correction. Its k-mesh is 2×2 shifted for structures and 3×3 for energies, which are extrapolated from a Gaussian smearing of 0.2 eV. Each energy had a search for lower electronic states. rev-vdW-DF2's also tested for a magnet, and the other methods have spin only where it found one. In a bond or a structure the slab's atoms are marked (s) and the layer's (l), and z is from the slab's highest atom under the layer alone. Atoms count as bonded within 1.22 times the sum of their covalent radii plus 0.1 Å, and hollows of different stacking aren't told apart. Wavenumbers are with the slab held still, so by the reduced mass the stretch of a bond to one of its atoms is too low, by up to about half where that atom is much the lighter. The layer is held still too, so the stretch of a heavy atom's bond to one of its light atoms can be several times too low. The layer's copies are spectators, and whatever the equation names is added to them. Every structure has that same count, which stay whole on the slab but are arranged anew, and its energy is taken against the layer alone, as its own search arranged it, which needn't be the lowest way. What is added can squeeze the spectators into the rest of a small cell, which can cost more than on a wide face at this coverage. Only a metal atom that is added, bare or in a complex, may bond to spectators, and not if one of its ligands is their like. Any other bond to one counts as another species, and so as another step. Whether such a layer would form, or last at a process's temperature, isn't tested here. Each reactant and product is at its lowest found, in a cell of its own with the whole layer. But MoCp(CO)2(NO)* was sought by landing the free molecule, so a lower form may lie behind a barrier. A path may pass through such a form, and the values still count from the given one.", "the_layer_alone_in_rev-vdW-DF2": {"copies_by_their_bonds": {"N to 3 Mo": 11, "N to 4 Mo": 5}}, "search": "The learned potential PET-MAD began 18 scans and 40 guesses with the bonds half made, tried tops in 80 further arrangements of the spectators, and refined the lowest. DFT tried 3 of its lowest paths, and a lower one may exist. Moves between sites, of the spectators too, are taken to be faster than the step.", "known_errors": ["Against 15 barriers of small molecules on Ru, Rh, Ir and NiAl, derived from measurements (three are those of functionals that match molecular beams, one of them RPBE), the mean absolute error was 0.41 eV (46% of the mean size) in rev-vdW-DF2, 0.50 (55%) in r²SCAN+rVV10, 0.35 (39%) in optB88-vdW and 0.16 (18%) in RPBE. On average rev-vdW-DF2 put the 7 from the gas 0.56 eV (77%) too low, the 5 splittings on the surface 0.29 eV (31%) too low and the 3 recombinations 0.28 eV (22%) too high. In rev-vdW-DF2, 29 differences between them of over 0.2 eV (0.87 on average) were 58% off, and 86% had the right sign. So rev-vdW-DF2 missed our pass mark (0.2 eV and 25%, with differences under 50% off and 85% right in sign). RPBE met it. Trends between faces are barely tested. No measured case had a halogen, a precursor or a large ligand, or was on Mo or a silicide.", "In all 26 whole reactions that were checked against tabulated enthalpies (of metal halides, carbonyls and RuO₄), all four methods put the way from the gaseous precursor to the film too far uphill, by a mean 1.6 to 1.9 eV a molecule (47% to 57% of the mean size). Their spread doesn't show this error, and how it's shared among the steps is unknown.", "That check is of clean faces. Among spectators only two values were checked, water's binding among O on Ru and CO's barrier to burning among O on Rh (with 0.44 of a layer, against the measured 0.5), and the mean absolute error was 0.18 eV (20% of the mean size) in rev-vdW-DF2, 0.33 (37%) in r²SCAN+rVV10, 0.18 (21%) in optB88-vdW and 0.27 (30%) in RPBE. These are too few for a pass.", "A lower arrangement may exist. A fragment that is no step's reactant has seldom had such a start.", "Of 161 random states and tops on covered faces, a search twice as long from another seed found one lower by over 0.1 eV for 29 (18%), by 1.12 eV at most, and only a higher one for 25. It found one for 1 of the 2 that had none.", "In 14 random cases with no spin in the narrower cells, VASP's r²SCAN+rVV10 gave the saddles' heights over their two ends within 0.008 eV of this program's on average (1.0% of their mean size), and 0.04 eV at worst."], "outcome": "The top is a saddle that was converged on DFT's forces, with a negative curvature along its mode. DFT relaxations from its two sides gave the structures before and after it. Those could stop at 0.05 eV/Å, so either may be a shelf and no true minimum.", "top_above_the_reactants_eV": {"covered": {"rev-vdW-DF2": 0.86, "r²SCAN+rVV10": 1.05, "optB88-vdW": 0.93, "RPBE": 0.93, "range": "0.19 eV, 20% of their mean size (0.19 eV without RPBE)"}, "clean": {"rev-vdW-DF2": 0.52, "r²SCAN+rVV10": 0.51, "optB88-vdW": 0.53, "RPBE": 0.55}}, "top_above_the_free_molecule_eV": {"covered": {"rev-vdW-DF2": -4.32, "r²SCAN+rVV10": -4.87, "optB88-vdW": -4.08, "RPBE": -1.24, "range": "3.63 eV, 100% of their mean size (0.79 eV without RPBE)", "signs": "agree"}, "clean": {"rev-vdW-DF2": -5.62, "r²SCAN+rVV10": -6.26, "optB88-vdW": -5.43, "RPBE": -2.95}}, "rise_of_the_top_from_the_clean_face_eV": {"r²SCAN+rVV10": 1.39, "optB88-vdW": 1.35, "RPBE": 1.72, "signs": "agree"}, "entrance": "PET-MAD pressed the molecule through the layer onto the slab and lifted it off in several ways, and DFT relaxed only the highest point of the lowest one or two, with the height of its centre held and springs that keep its bonds from stretching far, which can raise it. A point whose layer then moved by over 0.8 Å is passed over, so the easiest way in may be lower. It lay 2.1 Å from the slab, and at -0.57 eV against the free molecule in rev-vdW-DF2. So no clear barrier over the gas was seen, but the potential may hide one further in.", "rates": {"about": "By transition-state theory, at kT/h over the highest in free energy of the top and the two sides, with no tunnelling, diffusion or count of equivalent paths. Where two fragments meet, a constant is per site, and is to be multiplied by both coverages. The adsorbate's atoms vibrate harmonically on a rigid slab, with imaginary modes and those under 50 cm⁻¹ raised to that, which understates the entropy of what is loosely bound. They leave out the layer's own vibrations and the entropy of its arrangements. The products apart have no energy here, so no rise to them is counted.", "°C": [200, 300, 400], "forward": {"rev-vdW-DF2_zero_point_change_to_the_top_eV": -0.01, "rev-vdW-DF2_prefactor_over_the_top_at_300_°C_per_s": "5.7e+12", "log10_rate_constant_per_s": {"rev-vdW-DF2": [3.6, 5.3, 6.4], "r²SCAN+rVV10": [1.6, 3.6, 5.0], "optB88-vdW": [2.9, 4.7, 5.9], "RPBE": [2.9, 4.6, 5.9], "range": [2.0, 1.7, 1.4], "range_without_RPBE": [2.0, 1.7, 1.4]}}, "from_the_gas": {"about": "Of an ideal gas that is trapped at every collision, and then either leaves or takes this step, on 15 sites a nm². It assumes a free way to where the path begins, which may be a ready hole in the layer, so the real chance may be orders of magnitude lower.", "collisions_per_site_and_s_at_10_Pa": [5100.0, 4700.0, 4300.0], "log10_chance_per_collision_if_the_way_in_is_free": {"rev-vdW-DF2": [0.0, 0.0, 0.0], "r²SCAN+rVV10": [0.0, 0.0, 0.0], "optB88-vdW": [0.0, 0.0, 0.0], "RPBE": [0.0, 0.0, -0.1], "range": [0.0, 0.0, 0.1], "range_without_RPBE": [0.0, 0.0, 0.0]}}}, "in_rev-vdW-DF2": {"apart": {"MoCp(CO)2(NO)*": "Mo to 3 Mo; C to 3 Mo (×2); O to 1 Mo; O to 2 Mo (×2); N to 2 Mo"}, "along_the_path": {"before": {"eV_against_the_top_on_the_structures_mesh": -0.3, "parting_Mo1–O17_Å": 2.19, "bonded": "Mo to 4 Mo; C to 3 Mo (×2); O to 1 Mo (×3); N to 3 Mo"}, "top": {"eV_against_the_top_on_the_structures_mesh": 0.0, "parting_Mo1–O17_Å": 2.9, "bonded": "Mo to 4 Mo; C to 3 Mo (×2); O to 1 Mo (×2); N to 3 Mo"}, "after": {"eV_against_the_top_on_the_structures_mesh": -0.25, "parting_Mo1–O17_Å": 3.72, "bonded": "Mo to 4 Mo; C to 3 Mo (×2); O to 1 Mo (×2); N to 3 Mo"}}, "at_the_top": {"bonds_to_the_slab_Å": {"Mo1–Mo(s)": [2.78, 2.81, 3.12, 3.12], "C12–Mo(s)": [2.18, 2.28, 2.34], "O13–Mo(s)": [2.08], "C14–Mo(s)": [2.21, 2.29, 2.46], "O15–Mo(s)": [2.17], "N16–Mo(s)": [2.06, 2.06, 2.1]}, "own_bonds_Å": {"Mo1–C2": 2.4, "Mo1–C4": 2.37, "C2–C4": 1.42, "Mo1–C6": 2.34, "C4–C6": 1.43, "Mo1–C8": 2.38, "C6–C8": 1.42, "Mo1–C10": 2.41, "C2–C10": 1.43, "C8–C10": 1.42, "Mo1–C12": 2.01, "C12–O13": 1.31, "Mo1–C14": 2.01, "C14–O15": 1.28, "N16–O17": 1.29}, "bader_charge_e": -2.52, "bader_charges_e": {"Mo1": 1.08, "C2": -0.12, "C4": -0.11, "C6": -0.11, "C8": -0.1, "C10": -0.11, "C12": -0.06, "O13": -1.09, "C14": 0.04, "O15": -1.13, "N16": -0.55, "O17": -0.59}, "work_function_eV": {"the_layer_alone": 3.08, "with_it": 3.36}, "wavenumbers_cm-1": "135i 69 81 100 124 142 158 192 215 226 285 309 316 339 341 357 380 437 454 456 462 477 502 571 584 586 782 811 815 822 823 885 901 996 1003 1044 1054 1118 1149 1219 1243 1301 1351 1358 1414 1425 3139 3144 3155 3158 3171", "to_the_nearest_spectators_Å": ["O13–N(l) 2.63", "O15–N(l) 2.72", "C12–N(l) 2.73"], "structure_Å": "Mo1 0.00 0.00 2.11; C2 -0.01 -1.23 4.17; H3 -0.10 -2.31 4.13; C4 1.19 -0.48 4.09; H5 2.20 -0.88 4.02; C6 0.86 0.91 4.09; H7 1.56 1.73 4.00; C8 -0.56 1.01 4.19; H9 -1.12 1.94 4.20; C10 -1.10 -0.30 4.23; H11 -2.15 -0.57 4.25; C12 1.90 0.21 1.48; O13 3.02 0.62 2.01; C14 -0.51 1.86 1.53; O15 -0.53 3.03 2.04; N16 -2.36 -2.25 1.15; O17 -2.00 -2.08 2.38; Mo(s) -0.96 -1.38 -0.14; Mo(s) -1.87 1.20 -0.08; Mo(s) 1.78 -1.30 -0.09; Mo(s) 0.81 1.25 -0.24; Mo(s) 3.44 1.32 0.10; Mo(s) -0.37 3.78 0.01; Mo(s) -2.58 -3.90 -0.06; Mo(s) -3.72 -1.34 -0.11; N(l) 4.90 2.28 1.22; N(l) -1.81 5.16 0.94; N(l) 3.17 -2.18 1.17"}}, "doubts": ["Some of these results are doubtful; see the notes after them."], "notes_on_the_results": {"doubts": ["In rev-vdW-DF2 2 of 4 starts of MoCp(CO)2(NO)* on the clean face didn't stay as they were. The lowest of those became MoCpN(CO)2* + O*, 3.82 eV below the given state, which may be short-lived.", "On PET-MAD 39 of 112 starts of MoCp(CO)2(NO)* on the clean face broke up, so it may split as it lands. Its state is only the lowest that stayed whole."]}, "run_times": ["a search for a fragment's layers with the learned potential PET-MAD (158 atoms): 1,638 s on 16 vCPUs (AMD EPYC).", "anneals by molecular dynamics, and relaxations with a learned potential, and not DFT (132 atoms): 91 s on one shared H100.", "relaxations with a learned potential, and not DFT (132 atoms): 2 s on one shared H100.", "rev-vdW-DF2 relaxation of a slab in our DFT code, 5 runs (132 atoms): 108 to 185 s each on 16 vCPUs (AMD EPYC).", "rev-vdW-DF2 single point on a slab in our DFT code, with a search for lower electronic states, 3 runs (132 atoms): 90 to 723 s each on 16 vCPUs (AMD EPYC).", "a search for a fragment's poses with the learned potential PET-MAD (117 atoms): 1,291 s on 16 vCPUs (AMD EPYC).", "a search for a step's saddles with the learned potential PET-MAD, 2 runs (117 to 149 atoms): 3,220 to 5,259 s each on 16 vCPUs (AMD EPYC).", "a search for a fragment's poses among spectators with the learned potential PET-MAD (149 atoms): 2,332 s on 16 vCPUs (AMD EPYC).", "rev-vdW-DF2 search for a saddle and its ends in our DFT code, with the learned potential PET-MAD choosing the steps (149 atoms): 3,912 s on 16 vCPUs (Intel Xeon).", "r²SCAN+rVV10 single point on a slab in our DFT code, with a search for lower electronic states, 2 runs (132 to 149 atoms): 503 to 557 s each on 16 vCPUs (AMD EPYC, Intel Xeon).", "optB88-vdW single point on a slab in our DFT code, with a search for lower electronic states, 2 runs (132 to 149 atoms): 181 to 192 s each on 16 vCPUs (AMD EPYC).", "RPBE single point on a slab in our DFT code, with a search for lower electronic states, 2 runs (132 to 149 atoms): 142 to 166 s each on 16 vCPUs (AMD EPYC, Intel Xeon).", "a run of our DFT code that needed more memory (149 atoms): 376 s on 16 vCPUs (Intel Xeon).", "rev-vdW-DF2 single point on a slab in our DFT code, with a search for lower electronic states (149 atoms): 281 s on 32 vCPUs (AMD EPYC).", "rev-vdW-DF2 force constants of an adsorbate by finite differences in our DFT code, 3 runs (149 atoms): 3,007 to 3,972 s each on 16 vCPUs (Intel Xeon)."]}